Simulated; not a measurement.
{"material": "amorphous SiO₂/largely crystalline HfO₂ with an oxide layer of 50% Ca and 50% Na", "family": "dipole layers between amorphous silica and largely crystalline hafnia", "design": {"dopant": "Na", "codopant": "Ca", "share": 50}, "added_cations_1e14_per_cm2": {"Ca": 3.63, "Na": 3.63}, "method": "Learned potentials made this structure. NEP89 quenched the two films, and PET-MAD relaxed them, and then, with every mass set to 25 u, melted the middle of the stack at 5000 K, held it at 3200 K for 4.5 ps, cooled it to 1400 K in 9 ps and then to 100 K, and relaxed it. r²SCAN at 500 eV (PAW, Γ point, dipole correction) then relaxed it for up to 12 steps, towards 0.12 eV/Å. Atoms tagged 0 stayed where the potentials put them, and those tagged 2 moved as one body. The undoped stacks' and crystalline oxides' values were calculated beforehand in the DFT code, with the same PAW files. A threshold shift is the vacuum step of a blank, which is the same stack with a layer of HfO₂, less this stack's.", "check_against_measurements": "This method missed its check: for six elements, differences between mean shifts were 0.32 V off, where 0.25 was allowed and predicting no change gives 0.44. That supports a large change's direction, and not its size. The other quantities are unchecked. No measured shift was compared for Ca. No measured shift was compared for Na.", "limits": "There is no silicon channel, gate metal or fixed charge, and the layer was put at the interface by hand. The potentials have no explicit long-range electrostatics. PET-MAD's energies favour large dipoles more than r²SCAN's do, so it probably exaggerates differences between layers. The slab's free faces can set its gap. The melt's height is fixed by an assumed volume for each oxide, which the added thickness mostly repeats.", "note": "This is one small glass. Its step scatters from glass to glass by 0.6 to 1.2 V, depending on the layer, so only the mean of many is a prediction. A state's shares are as the DFT code divides it among the atoms, and another division would give other shares.", "zero_of_the_shifts": "The blank only adds HfO₂ to HfO₂, which should shift nothing, yet its vacuum step lies 0.26 ± 0.05 V from that of the stack with no layer, for an unknown cause. So the zero of these shifts is unsure by about that much, and those from the blank were mostly more negative than the measured ones.", "threshold_shift_of_all_cells_V": {"mean": -1.185, "standard_error": 0.087, "cells": 128, "mean_from_the_stack_with_no_layer": -0.92}, "r2SCAN": {"vacuum_step_hafnia_less_silica_eV": -0.517, "slab_gap_eV": 4.257, "highest_filled_state_shares": {"O": 0.94, "Si": 0.0, "Hf": 0.04, "Na": 0.01, "Ca": 0.01}, "lowest_empty_state_shares": {"O": 0.43, "Si": 0.0, "Hf": 0.56, "Na": 0.01, "Ca": 0.0}, "threshold_shift_V": -0.772, "largest_force_left_eV_per_angstrom": 0.127, "dopants": {"Ca": {"effective_coordination_number": 4.71, "oxygen_bond_angstrom": 2.336, "share_of_its_oxygens_on_Si": 0.42, "share_of_its_oxygens_on_Hf": 0.79}, "Na": {"effective_coordination_number": 4.09, "oxygen_bond_angstrom": 2.443, "share_of_its_oxygens_on_Si": 0.62, "share_of_its_oxygens_on_Hf": 0.44}}, "Si_O_Si_bridges": 43, "oxygens_on_one_Si": 10, "O_O_bonds": 0}, "structure_from_the_learned_potentials": {"cell_angstrom": [10.5, 10.5, 28.0], "elements": "O O O Si O Si Si Si Si O O O Si O O Si O O Si O Si O O Si O Si O Si O Si O O O O O Si O O Si O Si O O O O O O Si O O O O O O O Si O Si Si Si Si O Si O O O O O Si O O O O Hf O Hf Hf O O O O O O O O O Hf Hf O O O Hf O Hf O O O O Hf O Hf O O O Hf O Hf Hf O O O O Hf Hf Hf O Hf Hf O Hf O O O Hf Hf Hf O O O Hf O Hf O O O O O O O O Hf O O O O Na O Ca Na O Na Ca O Na O Ca Ca O", "tags": "10100111100101111100001100001000111111010101001000010001111010110101010022122122122221112121112222212211211121221221111211112212122111212111122211111111111111", "positions_angstrom": [[2.908, 5.142, 10.014], [8.64, 5.703, 7.384], [2.153, 9.722, 8.888], [5.654, 4.928, 6.574], [6.681, 10.021, 8.683], [6.081, 1.004, 8.974], [0.294, 5.822, 15.367], [3.556, 6.292, 10.975], [1.626, 4.799, 9.081], [6.353, 4.644, 8.02], [8.553, 8.902, 7.266], [2.258, 1.86, 12.535], [1.719, 0.686, 8.365], [8.28, 0.323, 11.924], [9.872, 4.984, 11.939], [9.534, 9.874, 11.428], [4.741, 0.776, 9.843], [0.474, 0.04, 11.678], [2.967, 1.622, 5.796], [2.766, 3.223, 5.485], [8.082, 9.222, 8.763], [2.188, 3.916, 7.854], [7.303, 7.89, 9.516], [1.846, 0.868, 11.341], [8.873, 7.211, 5.237], [7.969, 4.474, 8.231], [9.904, 9.843, 5.225], [2.728, 4.519, 6.438], [9.37, 2.478, 11.054], [0.227, 0.651, 5.766], [0.451, 7.987, 6.606], [4.494, 1.259, 5.302], [7.263, 2.725, 12.584], [9.253, 9.635, 9.816], [8.428, 4.52, 9.756], [3.067, 8.434, 9.07], [1.646, 1.448, 9.809], [8.119, 7.441, 14.301], [8.563, 2.838, 5.843], [3.04, 10.195, 11.417], [8.208, 5.837, 5.813], [7.096, 1.792, 9.978], [2.876, 1.287, 7.39], [6.936, 4.655, 14.805], [8.455, 3.114, 7.457], [5.592, 3.574, 5.709], [3.298, 5.997, 12.509], [9.53, 8.482, 6.052], [0.432, 0.506, 7.381], [6.58, 5.996, 5.766], [1.726, 0.815, 5.104], [2.757, 7.665, 10.482], [4.114, 5.325, 6.7], [0.811, 6.047, 8.392], [7.326, 1.817, 5.428], [9.508, 8.231, 14.016], [5.573, 9.09, 11.272], [4.648, 10.466, 11.253], [5.757, 7.99, 10.045], [1.43, 6.865, 7.14], [7.923, 1.86, 11.399], [1.761, 5.754, 5.989], [9.706, 4.039, 10.701], [0.556, 3.921, 9.845], [8.563, 4.352, 5.157], [5.164, 6.567, 10.611], [5.712, 1.647, 7.541], [4.675, 8.547, 8.964], [5.797, 2.002, 5.97], [9.557, 8.551, 12.38], [2.737, 7.598, 7.771], [9.898, 2.016, 5.462], [8.146, 3.096, 21.083], [9.62, 10.094, 22.468], [1.193, 3.083, 17.223], [9.621, 3.095, 22.468], [1.782, 8.344, 21.364], [6.897, 8.308, 19.309], [0.415, 4.843, 22.835], [2.895, 6.594, 21.08], [1.33, 10.269, 17.114], [5.616, 6.596, 20.886], [8.474, 1.346, 22.896], [3.223, 4.845, 22.894], [8.144, 6.598, 21.084], [4.07, 0.163, 17.851], [5.486, 3.335, 18.711], [3.914, 0.913, 14.189], [0.415, 8.345, 22.838], [9.515, 1.118, 18.421], [5.615, 10.095, 20.887], [2.576, 1.398, 17.376], [7.236, 6.264, 17.096], [0.554, 6.847, 18.67], [0.369, 3.094, 20.88], [5.663, 1.344, 22.843], [2.897, 3.095, 21.079], [8.475, 8.347, 22.896], [4.369, 3.094, 22.47], [5.014, 8.163, 17.646], [7.032, 1.346, 21.372], [3.222, 1.346, 22.893], [1.786, 5.126, 15.426], [1.473, 1.342, 19.259], [7.034, 4.846, 21.37], [9.631, 4.815, 14.843], [5.94, 6.619, 18.597], [0.291, 10.014, 18.761], [0.366, 10.094, 20.881], [6.467, 3.179, 16.998], [0.367, 6.595, 20.881], [8.476, 4.847, 22.895], [5.763, 9.898, 18.577], [7.03, 8.346, 21.373], [1.784, 4.843, 21.364], [3.591, 3.012, 18.178], [2.544, 4.735, 17.404], [6.42, 2.713, 14.426], [4.517, 5.282, 17.809], [4.366, 10.094, 22.471], [3.447, 9.55, 14.589], [8.893, 3.568, 17.989], [1.306, 4.826, 19.128], [8.238, 4.619, 16.357], [1.783, 1.345, 21.364], [9.62, 6.595, 22.467], [1.62, 8.456, 19.299], [5.664, 4.844, 22.84], [5.169, 0.762, 12.514], [4.367, 6.593, 22.47], [5.618, 3.094, 20.886], [7.842, 1.615, 17.329], [6.694, 4.819, 19.326], [5.727, 0.948, 15.075], [3.222, 8.345, 22.892], [7.197, 10.215, 17.231], [0.414, 1.346, 22.835], [6.527, 1.48, 19.089], [9.534, 9.512, 14.959], [9.737, 8.368, 18.343], [0.073, 2.923, 18.809], [2.894, 10.095, 21.08], [8.143, 10.096, 21.083], [5.662, 8.345, 22.845], [2.573, 1.71, 15.452], [6.752, 9.795, 13.544], [0.294, 7.192, 14.426], [2.619, 4.0, 13.392], [2.388, 8.235, 12.964], [8.344, 2.332, 15.554], [5.371, 6.025, 15.478], [3.052, 8.758, 16.699], [2.138, 6.711, 17.483], [0.136, 0.997, 15.04], [10.112, 6.07, 16.881], [8.286, 8.303, 16.622], [8.157, 5.474, 13.102], [4.539, 3.147, 14.099]]}, "structure_after_r2SCAN": {"cell_angstrom": [10.5, 10.5, 28.0], "elements": "O O O Si O Si Si Si Si O O O Si O O Si O O Si O Si O O Si O Si O Si O Si O O O O O Si O O Si O Si O O O O O O Si O O O O O O O Si O Si Si Si Si O Si O O O O O Si O O O O Hf O Hf Hf O O O O O O O O O Hf Hf O O O Hf O Hf O O O O Hf O Hf O O O Hf O Hf Hf O O O O Hf Hf Hf O Hf Hf O Hf O O O Hf Hf Hf O O O Hf O Hf O O O O O O O O Hf O O O O Na O Ca Na O Na Ca O Na O Ca Ca O", "tags": "10100111100101111100001100001000111111010101001000010001111010110101010022122122122221112121112222212211211121221221111211112212122111212111122211111111111111", "positions_angstrom": [[2.982, 5.25, 9.987], [8.64, 5.703, 7.384], [2.176, 9.745, 8.883], [5.654, 4.928, 6.574], [6.681, 10.021, 8.683], [6.114, 1.02, 8.945], [-0.617, 6.01, 15.112], [3.476, 6.397, 11.056], [1.686, 4.84, 9.091], [6.353, 4.644, 8.02], [8.553, 8.902, 7.266], [1.911, 1.967, 12.405], [1.719, 0.686, 8.365], [8.167, 0.517, 11.814], [9.842, 5.053, 12.002], [9.36, 9.988, 11.343], [4.799, 0.924, 9.872], [0.376, -0.044, 11.63], [2.967, 1.622, 5.796], [2.766, 3.223, 5.485], [8.082, 9.222, 8.763], [2.188, 3.916, 7.854], [7.278, 7.966, 9.652], [1.663, 0.894, 11.266], [8.873, 7.211, 5.237], [7.969, 4.474, 8.231], [9.904, 9.843, 5.225], [2.728, 4.519, 6.438], [9.394, 2.582, 11.058], [0.227, 0.651, 5.766], [0.451, 7.987, 6.606], [4.494, 1.259, 5.302], [7.005, 2.988, 12.155], [9.24, 9.772, 9.724], [8.472, 4.594, 9.75], [3.063, 8.445, 9.068], [1.49, 1.479, 9.749], [7.436, 7.495, 13.853], [8.563, 2.838, 5.843], [2.963, 10.363, 11.357], [8.208, 5.837, 5.813], [7.221, 1.884, 9.739], [2.876, 1.287, 7.39], [6.156, 4.823, 14.177], [8.455, 3.114, 7.457], [5.592, 3.574, 5.709], [3.01, 6.121, 12.542], [9.53, 8.482, 6.052], [0.432, 0.506, 7.381], [6.58, 5.996, 5.766], [1.726, 0.815, 5.104], [2.683, 7.741, 10.489], [4.114, 5.325, 6.7], [0.811, 6.047, 8.392], [7.326, 1.817, 5.428], [8.784, 8.362, 13.767], [5.504, 9.32, 11.337], [4.561, 10.686, 11.295], [5.725, 8.134, 10.189], [1.43, 6.865, 7.14], [7.884, 2.036, 11.22], [1.761, 5.754, 5.989], [9.742, 4.142, 10.73], [0.659, 4.026, 9.982], [8.563, 4.352, 5.157], [5.111, 6.74, 10.842], [5.712, 1.647, 7.541], [4.669, 8.562, 9.026], [5.797, 2.002, 5.97], [9.168, 8.631, 12.176], [2.737, 7.598, 7.771], [9.898, 2.016, 5.462], [6.918, 3.437, 20.665], [8.392, 10.436, 22.05], [0.074, 3.369, 16.846], [8.393, 3.436, 22.05], [0.554, 8.686, 20.946], [5.758, 8.595, 18.9], [-0.812, 5.184, 22.417], [1.667, 6.936, 20.662], [0.185, 10.641, 16.68], [4.388, 6.938, 20.468], [7.246, 1.688, 22.478], [1.995, 5.186, 22.476], [6.916, 6.94, 20.666], [2.944, 0.464, 17.44], [4.41, 3.682, 18.274], [3.18, 1.26, 14.115], [-0.813, 8.687, 22.42], [8.322, 1.422, 17.861], [4.387, 10.437, 20.469], [1.474, 1.715, 17.064], [6.092, 6.568, 16.603], [-0.578, 7.166, 18.289], [-0.859, 3.436, 20.462], [4.436, 1.686, 22.425], [1.67, 3.437, 20.661], [7.247, 8.689, 22.478], [3.141, 3.435, 22.052], [3.799, 8.48, 17.348], [5.805, 1.688, 20.954], [1.994, 1.687, 22.475], [0.871, 5.306, 15.141], [0.274, 1.642, 18.859], [5.806, 5.188, 20.952], [8.764, 5.01, 14.526], [4.808, 6.929, 18.131], [-0.909, 10.354, 18.316], [-0.862, 10.435, 20.463], [5.433, 3.642, 16.567], [-0.861, 6.937, 20.463], [7.248, 5.189, 22.477], [4.632, 10.182, 18.189], [5.803, 8.688, 20.955], [0.557, 5.185, 20.946], [2.484, 3.296, 17.899], [1.458, 5.011, 17.131], [5.716, 2.893, 13.801], [3.409, 5.552, 17.449], [3.138, 10.436, 22.053], [2.606, 9.923, 14.357], [7.761, 3.918, 17.544], [0.137, 5.135, 18.762], [7.18, 4.96, 15.928], [0.555, 1.687, 20.946], [8.392, 6.937, 22.049], [0.448, 8.817, 18.874], [4.436, 5.186, 22.422], [4.93, 1.061, 12.578], [3.139, 6.935, 22.052], [4.391, 3.436, 20.468], [6.552, 1.86, 16.747], [5.58, 5.173, 18.923], [4.996, 1.441, 15.098], [1.994, 8.686, 22.474], [6.098, 10.386, 16.862], [-0.813, 1.688, 22.417], [5.361, 1.8, 18.614], [8.535, 9.702, 14.604], [8.601, 8.666, 17.909], [-1.131, 3.217, 18.372], [1.666, 10.437, 20.662], [6.916, 10.438, 20.666], [4.435, 8.686, 22.427], [1.79, 2.18, 15.171], [6.468, 10.161, 13.572], [-0.433, 7.446, 14.314], [1.73, 4.168, 13.163], [1.85, 8.463, 12.723], [7.407, 2.548, 15.094], [4.181, 5.707, 14.576], [1.891, 9.041, 16.363], [1.014, 6.993, 17.131], [-1.01, 1.31, 14.92], [9.04, 6.312, 16.533], [7.196, 8.519, 16.225], [7.654, 5.524, 12.632], [3.822, 3.417, 13.668]]}, "run_times": ["melt and quench of 2 cells with the learned potential PET-MAD, 64 runs (158 atoms): 2,185 to 5,118 s each on 4 vCPUs (AMD EPYC, Intel Xeon).", "r²SCAN relaxation, 128 runs (158 atoms): 114 to 1,376 s each on 16 vCPUs (AMD EPYC, Intel Xeon).", "HSE06 single point, 4 runs (158 atoms): 381 to 628 s each on 16 vCPUs (AMD EPYC)."]}